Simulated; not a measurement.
{"fragment": "Ru(hfac)2(CO)2", "formula": "RuC12H2O6F12", "covered_by": "Si*, 20 in the cell, or 12.6 a nm²", "abbreviations": {"hfac": "hexafluoroacetylacetonate, C5HO2F6"}, "face": "Ru(0001)", "about": "Part of a network of reactions for the thermal atomic layer deposition of Ru on itself. The slab was cut from the crystal at rev-vdW-DF2's lattice (a = 2.711, c = 4.276 Å), and is 6.4 Å thick, with its lowest 50% of atoms held. In rev-vdW-DF2's tests of this slab with Cl, CO and an adatom, a finer k-mesh than the energies' moved an energy of adsorption by up to 0.01 eV (0.5%), a wider cell (where the site was the same) by 0.01 eV (0.6%), and more held layers by 0.07 eV (3.3%), where the percentages are of those energies' mean size.", "method": "Plane-wave PAW DFT in our DFT code. rev-vdW-DF2 made the structures and vibrations, from starts that learned potentials proposed, and r²SCAN+rVV10, optB88-vdW and RPBE are single points on those structures. optB88-vdW is close kin to rev-vdW-DF2, so their agreement shows little. RPBE has no dispersion, so it binds large fragments too weakly, to the slab and to each other. A star marks what is adsorbed. Energies are electronic, with no zero-point energy unless they say so. PET-MAD ran with D3 dispersion. The slab is Ru100, with its lowest 50 atoms held, in a cell of 1.59 nm² by 30 Å, with a dipole correction. Its k-mesh is 2×2 shifted for structures and 3×3 shifted for energies, which are extrapolated from a Gaussian smearing of 0.2 eV. Each energy had a search for lower electronic states. rev-vdW-DF2's also tested for a magnet, and the other methods have spin only where it found one. In a bond or a structure the slab's atoms are marked (s) and the layer's (l), and z is from the slab's highest atom under the layer alone. Atoms count as bonded within 1.22 times the sum of their covalent radii plus 0.1 Å, and hollows of different stacking aren't told apart. Wavenumbers are with the slab held still, so by the reduced mass the stretch of a bond to one of its atoms is too low, by up to about half where that atom is much the lighter. The layer is held still too, so the stretch of a heavy atom's bond to one of its light atoms can be several times too low. The layer serves as the surface. Its atoms stay near their places in the lowest arrangement found in which all touch the slab, and none of the slab's moves by over about 1.8 Å. Each energy is taken against that layer alone. Whatever the equation names is added to the whole layer. Whether such a layer would form, or last at a process's temperature, isn't tested here.", "the_layer_alone_in_rev-vdW-DF2": {"copies_by_their_bonds": {"Si to 3 Ru": 17, "Si to 2 Ru": 3}, "contacts_of_bonding_length_between_copies": {"Si–Si": 27}}, "known_errors": ["Against 9 binding energies of H, O and small molecules on Ru, Rh and Ir, derived from measurements, the mean absolute error was 0.33 eV (29% of the mean size) in rev-vdW-DF2, 0.49 (43%) in r²SCAN+rVV10, 0.33 (29%) in optB88-vdW and 0.29 (25%) in RPBE. In rev-vdW-DF2, all of them were too strong. RPBE's error is mostly that of NH₃ and two alkanes, which it binds too weakly or not at all. In rev-vdW-DF2, 7 differences between them of over 0.2 eV (0.61 on average) were 25% off, and 100% had the right sign. So rev-vdW-DF2 missed our pass mark (0.2 eV and 25%, with differences under 50% off and 85% right in sign). Trends between faces are barely tested. No measured case had a halogen, a precursor or a large ligand, or was on Mo or a compound.", "In all 26 whole reactions that were checked against tabulated enthalpies (of metal halides, carbonyls and RuO₄), all four methods put the way from the gaseous precursor to the film too far uphill, by a mean 1.6 to 1.9 eV a molecule (47% to 57% of the mean size). Their spread doesn't show this error, and how it's shared among the steps is unknown.", "That check is of clean faces. Among spectators only two values were checked, water's binding among O on Ru and CO's barrier to burning among O on Rh (with 0.44 of a layer, against the measured 0.5), and the mean absolute error was 0.18 eV (20% of the mean size) in rev-vdW-DF2, 0.33 (37%) in r²SCAN+rVV10, 0.18 (21%) in optB88-vdW and 0.27 (30%) in RPBE. These are too few for a pass.", "A lower arrangement may exist. A fragment that is no step's reactant has seldom had such a start.", "Of 161 random states and tops on covered faces, a search twice as long from another seed found one lower by over 0.1 eV for 29 (18%), by 1.12 eV at most, and only a higher one for 25. It found one for 1 of the 2 that had none.", "In 14 random cases with no spin in the narrower cells, VASP's r²SCAN+rVV10 gave the saddles' heights over their two ends within 0.008 eV of this program's on average (1.0% of their mean size), and 0.04 eV at worst."], "search": "The learned potential PET-MAD relaxed 112 starts, and then 96 changes to the lowest. The starts brought the free molecule down onto the layer, so a lower form may lie behind a barrier. Another learned potential relaxed the lowest again, with more starts. DFT relaxed 7 of the proposed structures. The given state is from one that was taken from the path of a step.", "reaction": "Ru(hfac)2(CO)2(g) → Ru(hfac)2(CO)2*", "its_energy_eV": {"covered": {"rev-vdW-DF2": -1.86, "r²SCAN+rVV10": -2.66, "optB88-vdW": -1.89, "RPBE": 2.12, "range": "4.78 eV, 224% of their mean size (0.80 eV without RPBE)", "signs": "differ, but only by RPBE's"}, "clean": {"rev-vdW-DF2": -3.35, "r²SCAN+rVV10": -4.46, "optB88-vdW": -3.48, "RPBE": 1.03}}, "rise_from_the_clean_face_eV": {"rev-vdW-DF2": 1.49, "r²SCAN+rVV10": 1.8, "optB88-vdW": 1.59, "RPBE": 1.09, "range": "0.71 eV, 48% of their mean size (0.31 eV without RPBE)", "signs": "agree"}, "in_rev-vdW-DF2": {"bonded": "Ru to 1 Si; C to 2 Si; O to 1 Si (×3); C to 1 Si (×3)", "bonded_on_the_clean_face": "O to 1 Ru (×3); C to 1 Ru (×5)", "bonds_to_the_slab_Å": {"Ru1–Si(l)": [2.9], "C4–Si(l)": [1.93, 1.94], "O5–Si(l)": [1.68], "C10–Si(l)": [2.08], "O11–Si(l)": [1.71], "C22–Si(l)": [2.1], "C24–Si(l)": [1.97], "O25–Si(l)": [1.9]}, "own_bonds_Å": {"Ru1–C2": 1.83, "C2–O3": 1.16, "Ru1–C4": 2.04, "C4–O5": 1.5, "Ru1–O6": 2.13, "O6–C7": 1.28, "C7–C8": 1.38, "C8–C10": 1.47, "Ru1–O11": 2.25, "C10–O11": 1.5, "C10–C12": 1.54, "C12–F13": 1.35, "C12–F14": 1.35, "C12–F15": 1.36, "C7–C16": 1.55, "C16–F17": 1.36, "C16–F18": 1.34, "C16–F19": 1.36, "Ru1–O20": 2.04, "O20–C21": 1.25, "C21–C22": 1.48, "C22–C24": 1.53, "Ru1–O25": 2.19, "C24–O25": 1.44, "C24–C26": 1.54, "C26–F27": 1.36, "C26–F28": 1.35, "C26–F29": 1.34, "C21–C30": 1.55, "C30–F31": 1.36, "C30–F32": 1.35, "C30–F33": 1.33}, "bader_charge_e": -5.2, "bader_charges_e": {"Ru1": 1.18, "C2": 0.95, "O3": -1.09, "C4": -1.01, "O5": -1.26, "O6": -1.09, "C7": 0.79, "C8": -0.08, "C10": -0.08, "O11": -1.26, "C12": 1.75, "F13": -0.62, "F14": -0.63, "F15": -0.65, "C16": 1.74, "F17": -0.62, "F18": -0.62, "F19": -0.63, "O20": -1.02, "C21": 0.89, "C22": -0.45, "C24": -0.07, "O25": -1.23, "C26": 1.76, "F27": -0.64, "F28": -0.64, "F29": -0.62, "C30": 1.78, "F31": -0.63, "F32": -0.62, "F33": -0.62}, "work_function_eV": {"the_layer_alone": 4.98, "with_it": 5.73}, "structure_Å": "Ru1 0.00 0.00 4.10; C2 -0.75 1.38 5.04; O3 -1.22 2.29 5.59; C4 0.66 1.23 2.62; O5 1.94 1.99 2.79; O6 -0.49 -1.62 5.39; C7 -1.25 -2.61 5.08; C8 -2.21 -2.71 4.10; H9 -2.73 -3.67 4.02; C10 -2.87 -1.59 3.40; O11 -1.90 -0.51 3.00; C12 -3.87 -0.88 4.33; F13 -3.29 -0.38 5.43; F14 -4.84 -1.74 4.71; F15 -4.49 0.17 3.70; C16 -1.10 -3.85 5.99; F17 -2.10 -3.85 6.91; F18 0.06 -3.87 6.66; F19 -1.20 -5.01 5.29; O20 1.86 0.29 4.86; C21 2.99 0.01 4.39; C22 3.35 -0.92 3.30; H23 4.33 -1.37 3.56; C24 2.33 -2.03 3.04; O25 1.02 -1.46 2.84; C26 2.31 -3.07 4.17; F27 3.46 -3.79 4.15; F28 1.28 -3.94 4.01; F29 2.21 -2.52 5.40; C30 4.17 0.74 5.06; F31 4.75 1.58 4.15; F32 5.12 -0.14 5.45; F33 3.79 1.46 6.11; Si(l) 0.98 -0.23 1.39; Si(l) -0.32 2.29 1.35; Si(l) 2.52 2.28 1.24; Si(l) -3.83 -2.17 1.65; Si(l) -1.83 -0.30 1.31; Si(l) 3.92 -0.18 1.41; Si(l) 2.58 -2.81 1.25"}, "doubts": ["Some of these results are doubtful; see the notes after them."], "notes_on_the_results": {"doubts": ["Ru(hfac)2(CO)2* moves an atom of the slab or the layer by 1.49 Å, so it doesn't simply lie on the face as that was cut.", "In rev-vdW-DF2 3 of 7 starts of Ru(hfac)2(CO)2* didn't stay as they were. The lowest of those moved an atom of the surface by 1.8 Å, 1.06 eV above the given state."]}, "run_times": ["a search for a fragment's layers with the learned potential PET-MAD (137 atoms): 3,958 s on 16 vCPUs (AMD EPYC).", "anneals by molecular dynamics, and relaxations with a learned potential, and not DFT (120 atoms): 50 s on one shared H100.", "relaxations with a learned potential, and not DFT, 2 runs (120 to 153 atoms): 1 to 60 s each on one shared H100.", "rev-vdW-DF2 relaxation of a slab in our DFT code, 12 runs (120 to 153 atoms): 165 to 1,094 s each on 16 vCPUs (AMD EPYC, AMD EPYC 9755, Intel Xeon).", "rev-vdW-DF2 single point on a slab in our DFT code, with a search for lower electronic states, 2 runs (120 atoms): 242 to 1,094 s each on 16 vCPUs (Intel Xeon).", "a search for a fragment's poses with the learned potential PET-MAD (153 atoms): 1,843 s on 16 vCPUs (Intel Xeon).", "a run of our DFT code that needed more memory, 2 runs (120 to 153 atoms): 539 to 1,354 s each on 16 vCPUs (AMD EPYC 9755, Intel Xeon).", "rev-vdW-DF2 single point on a slab in our DFT code, with a search for lower electronic states, 2 runs (120 to 153 atoms): 1,216 to 1,443 s each on 32 vCPUs (AMD EPYC 9755, Intel Xeon).", "r²SCAN+rVV10 single point on a slab in our DFT code, with a search for lower electronic states, 2 runs (120 to 153 atoms): 519 to 1,243 s each on 16 vCPUs (AMD EPYC, AMD EPYC 9755).", "optB88-vdW single point on a slab in our DFT code, with a search for lower electronic states, 2 runs (120 to 153 atoms): 121 to 374 s each on 16 vCPUs (AMD EPYC, AMD EPYC 9755).", "RPBE single point on a slab in our DFT code, with a search for lower electronic states, 2 runs (120 to 153 atoms): 141 to 342 s each on 16 vCPUs (AMD EPYC, AMD EPYC 9755).", "rev-vdW-DF2 force constants of an adsorbate by finite differences in our DFT code, 6 runs (153 atoms): 3,603 to 4,335 s each on 16 vCPUs (AMD EPYC 9755)."]}